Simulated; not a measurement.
{"formula": "Ag6Au2Zn", "space_group": "C2/m", "property": "plasma frequency and Fermi velocity", "method": {"name": "r²SCAN", "program": "The DFT code and BoltzTraP2 26.3.1", "known_error": "In our tests on 28 metals, its plasma frequencies missed the measured ones by 13% in the median and were mostly too high, most of all in the magnets Fe and FeSn, at 1.7 and 2.6 times the measured."}, "notes": ["BoltzTraP2 interpolated the bands from 16543 irreducible k-points. The sums over the Fermi surface are at 300 K, without spin–orbit coupling. The plasma frequency is Drude's, unscreened. All electrons are taken to have one mean free path λ, which isn't calculated. Correlations that make electrons heavier are left out."], "values": {"plasma_frequency_eV": 7.59, "rms_fermi_velocity_1e5_m_per_s": 11.9, "resistivity_times_mean_free_path_1e-16_ohm_m2": 10.6, "lowest_plasma_frequency_eV": 7.29, "highest_plasma_frequency_eV": 7.94, "resistivity_times_mean_free_path_along_best_axis_1e-16_ohm_m2": 9.1, "resistivity_times_mean_free_path_along_worst_axis_1e-16_ohm_m2": 11.8}, "structure": {"cell": {"a": 7.419, "b": 14.349, "c": 2.948, "beta": 100.66}, "sites": [["Ag", "4i", 0.3286, 0, 0.1708], ["Ag", "8j", 0.1628, 0.3309, 0.3196], ["Au", "4g", 0, 0.1521, 0], ["Zn", "2c", 0, 0, 0.5]], "relaxed_in": "r²SCAN", "starting_structure": "a calculated one from the Alexandria database"}, "ground_state": {"method": "r²SCAN", "program": "dft", "energy_above_hull_meV_per_atom": 45, "magnetic_order": "none"}, "notes_on_the_results": {"notes": ["The plasma frequency is 7.94 eV at 5° from c, 7.52 along b and 7.29 at 5° from the normal to the bc plane, with a root mean square of 7.59. On their own k-mesh, these sums have 0.27 states per eV and atom at the Fermi level.", "The resistivity times λ is 9.10 × 10⁻¹⁶ Ω m² at 4° from c, 11.3 along b and 11.8 at 4° from the normal to the bc plane, with a harmonic mean of 10.6."]}, "run_times": {"this_property": ["r²SCAN single point with band energies, 42 runs (9 atoms, 336 k-points): from 13 s (bands at 153 k-points) to 30 s (bands at 871 k-points) on 16 vCPUs (AMD EPYC), summing to 17 min.", "BoltzTraP2, band interpolation and Boltzmann transport, 4 runs (9 atoms, 7 bands): from 13 s (1,092 irreducible k-points) to 46 s (2,976 irreducible k-points) on 4 vCPUs (Intel Xeon), summing to 89 s.", "BoltzTraP2, band interpolation and Boltzmann transport, 2 runs (9 atoms, 7 bands): 2.2 min (8,170 irreducible k-points) and 14 min (16,543 irreducible k-points) on 32 vCPUs (AMD EPYC).", "Together these used 13 vCPU-hours."]}}